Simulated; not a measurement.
{"material": "amorphous Ge₅Te₈₅Se₁₀", "nominal_atomic_percent": {"Ge": 5.0, "Se": 10.0, "Te": 85.0}, "how_its_cells_were_made": "A learned potential (a NEP) cooled 6 melts of about 100 atoms (starting temperature 1200 K) at 0.7 K/ps, under 0.3 GPa, and another, PET-MAD, annealed them. VASP, in r²SCAN+rVV10 without spin, then relaxed each glass's atoms and volume at 0 K. The melts were cooled under a load, which was chosen to bring six trial glasses near their measured densities. So fast a quench leaves more disorder than a real glass has, and the composition may really crystallise or unmix.", "cell": "Number 1 of 6. One cell's values scatter about the glass's.", "atoms_in_the_cell": {"Ge": 5, "Se": 10, "Te": 85}, "structure": {"method": "A learned potential's quench, last relaxed in r²SCAN+rVV10 by our DFT code.", "cubic_cell_side_angstrom": 15.307, "positions_angstrom": {"Ge": [[3.88, 9.87, 4.58], [14.64, 14.65, 1.6], [5.3, 13.25, 1.47], [1.83, 9.32, 7.06], [6.48, 12.25, 4.52]], "Se": [[14.77, 9.07, 7.02], [11.58, 5.08, 8.36], [4.07, 12.39, 11.97], [14.83, 4.98, 2.53], [6.2, 9.95, 5.1], [3.74, 10.48, 2.29], [4.55, 13.41, 3.91], [13.17, 0.83, 5.69], [0.49, 1.37, 2.14], [2.45, 11.32, 5.85]], "Te": [[6.95, 3.06, 7.92], [1.11, 12.71, 1.99], [8.33, 12.42, 2.69], [11.22, 13.77, 6.44], [8.41, 3.96, 14.52], [2.87, 5.36, 15.13], [11.9, 11.37, 12.78], [12.41, 7.91, 13.99], [9.91, 2.48, 5.11], [5.19, 6.69, 3.09], [4.26, 12.94, 8.17], [1.2, 6.81, 1.55], [6.67, 14.35, 13.91], [5.35, 5.08, 11.85], [6.28, 5.56, 6.58], [9.15, 11.11, 14.53], [7.98, 4.56, 10.52], [12.44, 14.38, 2.86], [11.29, 8.59, 6.43], [13.37, 9.26, 1.53], [9.13, 0.09, 3.92], [2.89, 13.99, 0.17], [14.6, 9.64, 11.08], [6.7, 9.94, 15.29], [11.2, 13.47, 11.1], [5.12, 3.01, 13.57], [13.93, 1.55, 8.18], [11.5, 6.66, 11.68], [15.25, 8.24, 13.46], [6.58, 3.32, 4.09], [1.64, 13.15, 11.7], [3.83, 8.25, 0.8], [3.08, 1.4, 12.31], [8.75, 7.92, 7.83], [14.65, 4.3, 11.84], [1.56, 13.3, 8.91], [12.02, 3.3, 3.36], [5.15, 9.66, 8.84], [13.84, 13.84, 10.22], [8.4, 2.06, 11.56], [2.48, 3.33, 5.15], [11.68, 2.05, 11.42], [9.33, 11.76, 7.1], [0.13, 4.79, 4.98], [0.39, 10.66, 15.13], [11.12, 1.17, 8.78], [13.65, 11.33, 3.88], [5.57, 1.49, 5.89], [11.24, 3.84, 14.46], [14.42, 1.17, 11.32], [0.11, 14.94, 5.08], [3.07, 7.6, 5.53], [6.09, 7.01, 9.02], [4.56, 4.22, 2.01], [0.86, 1.86, 14.97], [13.23, 11.91, 6.71], [7.89, 1.62, 1.79], [8.19, 6.25, 2.78], [2.11, 5.17, 11.54], [3.83, 1.72, 9.75], [2.55, 9.3, 9.58], [12.34, 12.64, 15.23], [7.24, 13.52, 6.71], [2.81, 9.83, 13.85], [8.16, 12.55, 12.36], [10.59, 8.95, 1.87], [5.18, 0.69, 1.2], [9.05, 0.1, 14.93], [11.14, 6.01, 2.58], [8.11, 0.46, 9.26], [1.82, 1.04, 6.62], [14.43, 8.69, 4.4], [6.01, 9.29, 12.69], [5.42, 14.02, 10.46], [11.73, 1.78, 1.01], [11.36, 5.85, 5.77], [9.88, 10.3, 4.28], [9.2, 9.78, 9.92], [7.93, 6.57, 0.03], [2.34, 4.12, 9.04], [8.56, 8.1, 12.03], [14.07, 14.83, 14.37], [13.24, 7.68, 9.71], [14.05, 4.4, 8.48], [14.52, 4.17, 14.57]]}}, "density": {"method": "The volume that VASP's r²SCAN+rVV10 gave after the learned potential's quench.", "known_error": "It was about 4% under the measured density in 32 chalcogenide glasses and films.", "g_per_cm3": 5.56}, "thermal_conductivity": {"method": "Calculated by the harmonic theory of Allen and Feldman, in r²SCAN+rVV10 without spin, by our plane-wave PAW DFT code. That relaxed the cell's atoms again at its volume, to 0.003 eV/Å, and found its force constants by perturbation theory, at 300 eV and Γ. They were interpolated to 4×4×4 wavevectors. The long-ranged forces of the Born charges are left out in this cell, where the filled and empty levels at that k-point, which may be a defect's, lie within 0.5 eV, and the levels there are smeared by 0.05 eV. A mode's diffusivity sums its couplings to the others by the heat flux, and we gave that sum's delta function a Gaussian's standard deviation of 0.25 meV, which is four spacings of the lower half of the modes. The modes have Bose–Einstein statistics, and the structure is frozen at every temperature. Anharmonicity, the long free paths of sound waves, any electrons' heat and a film's interfaces are left out.", "known_error": "It usually reads low, and it failed its check on changes. For about 35 chalcogenide glasses and films at room temperature, it gave a median of about 0.75 of the measured value, and 0.6 to 1.15 for eight in ten. Most bulk selenides read about 0.7, as did Ge₂Sb₂Te₅, the best-measured film, while one laboratory's films and two Te-rich glasses mostly read high. It followed the changes among bulk Ge–Ga–Se glasses, but among like tellurides it did worse than assuming none. Other temperatures are unchecked, and many such glasses soften or crystallise below 600 K.", "cautions": ["Some of these results are doubtful; see the notes after them."], "at_300_k_w_per_m_k": 0.135, "along_x_y_and_z_at_300_k_w_per_m_k": [0.147, 0.125, 0.133], "by_temperature_w_per_m_k": {"100 K": 0.129, "150 K": 0.132, "200 K": 0.134, "250 K": 0.135, "300 K": 0.135, "400 K": 0.135, "500 K": 0.136, "600 K": 0.136}, "notes_on_the_results": {"cautions": ["In this cell, some interpolated modes away from Γ are imaginary, and are left out."]}}, "run_times": ["r²SCAN+rVV10 relaxation, perturbation theory and Allen–Feldman sums in our DFT code (100 atoms): 3,289 s on 16 vCPUs (AMD EPYC)."]}